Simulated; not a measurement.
{"molecule": "(CH2SiH2)2", "what": "The cross section and rate for the ionisation of 1,3-disilacyclobutane by electrons, with its polarisability, in the gas", "formula": "C2H8Si2", "smiles": "C1[SiH2]C[SiH2]1", "about": "Each species is calculated as one molecule in vacuum, in its lowest form found. Molecules are chosen to fill series, and some have never been made.", "series": ["The ions of carbosilanes, in the gas"], "method": {"structure": "The lowest form found of the neutral, a singlet, from starts that the learned potential OrbMol-v2 proposed. It was relaxed in ωB97X-D3(BJ), in PySCF.", "cross_section": "The binary-encounter-Bethe (BEB) model of Kim and Rudd (Phys. Rev. A 50, 3954), a formula with no fitted constant, on the binding and kinetic energies of Hartree–Fock orbitals from PySCF 2.15.1. Those are in def2-TZVP. The level with the largest share (98%) of the orbital that ωB97X-D3(BJ)'s ion lacks is moved to ωB97M-V's vertical ionisation energy, as is any that lies above that, and the others keep Hartree–Fock's energies, which are often too deep. The rates depend strongly on those levels, so they're rougher than the peak. It's the total over all the ions that a collision gives, but leaves out excitation followed by autoionisation. Orbitals of like energies are listed together. Atoms beyond Ne have that basis uncontracted, and SBKJC core potentials, after Huo and Kim (Chem. Phys. Lett. 319, 576). Ionisation from those cores is left out.", "on_G₀W₀'s_levels": "The same sum, on ωB97X-D3(BJ)'s orbitals in that basis, with their binding energies from PySCF's G₀W₀ (density-fitted, by analytic continuation), and with no level moved. Each estimates a band of the photoelectron spectrum, without spin–orbit coupling, though beyond about 20 eV a real band often breaks up into satellites. Levels that DFT puts deeper than 40 eV only keep DFT's energies, and are marked so. A level's make-up is Löwdin's, in the free atoms' orbitals.", "dipole_and_polarisability": "ωB97M-V without its VV10 term, in PySCF, with all electrons in x2c-TZVPPall and diffuse functions. The polarisability is the electronic part alone, from the dipole in small static fields."}, "checks_against_measurements": ["On 13 measured peak cross sections of main-group molecules (etchants, CO2 and halides of Si, Ga, Ge and Sn), BEB on Hartree–Fock's levels is off by a mean of 1.54 Å² (20.6%), and it misses the limits that were set beforehand (20% in values, 50% in their differences, and 85% of those with the right sign). Its mean signed error is -9.8%, and its largest is 3.71 Å². Its differences between related molecules are 38% off, and 10 of the 11 that are clearly not zero have the right sign. On those 13, BEB on G₀W₀'s levels is off by 22.7%, and misses the limits too. On 7 more (alcohols, oxides of nitrogen and C2H2), which are too few to judge, the two are off by 12.5% and 20.6%, or 16.1% and 19.5% with a rough value for SiMe4.", "The rates, and the cross sections away from the peak, aren't checked.", "On 240 measured photoelectron bands up to 20 eV, of 50 small closed-shell molecules with no metal (matched in order), G₀W₀ is off by a mean of 0.24 eV (1.6%) and at most 1.0 eV, which passes the limit of 3% that was set beforehand. On 58 measured first bands of closed shells, many with heavy atoms, G₀W₀ is off by a mean of 0.15 eV (1.3%) and at most 0.5 eV, which passes the limit of 3% that was set beforehand. Radicals' aren't checked.", "On 16 measured polarisabilities (of hydrides, halides, three metallocenes and OsO4), ωB97M-V is off by a mean of 0.31 Å³ (3.6%), which passes the limit of 6% that was set beforehand, as do its trends. Its mean signed error is -2.2%, and its largest is 0.93 Å³. Its differences between related molecules are 11% off, and 23 of the 23 that are clearly not zero have the right sign."], "vertical_ionisation_energy_eV": {"ωB97M-V": 9.81, "PBE0-D3(BJ)": 9.6, "r²SCAN-D4": 9.44, "B2GP-PLYP-D3(BJ)": 9.77, "CCSD(T)": 9.92}, "Hartree–Fock_orbitals_[binding_eV,kinetic_eV,electrons]": [[10.5, 24.1, 2, "moved to the ionisation energy"], [11.3, 23.5, 2], [12.1, 30.1, 2], [12.4, 18.9, 2], [13.0, 14.9, 2], [14.9, 17.5, 2], [14.9, 25.4, 2], [16.0, 21.0, 2], [18.3, 19.5, 2], [18.6, 10.8, 2], [24.4, 33.4, 2], [26.6, 25.7, 2], [304.6, 435.9, 4]], "BEB_cross_section_Å²": {"10 eV": 0.0296, "12 eV": 0.439, "15 eV": 1.97, "20 eV": 5.13, "30 eV": 9.52, "50 eV": 12.6, "70 eV": 13.0, "100 eV": 12.2, "200 eV": 9.28, "500 eV": 5.24, "1000 eV": 3.13}, "its_peak": {"eV": 66, "Å²": 13.0}, "BEB_rate_coefficient_for_Maxwellian_electrons_m³_per_s": {"kT = 2 eV": {"value": 3.1e-16, "with_the_methods'_highest_and_lowest_ionisation_energies": [3e-16, 3.5e-16]}, "kT = 3 eV": {"value": 2.7e-15, "with_the_methods'_highest_and_lowest_ionisation_energies": [2.6e-15, 2.9e-15]}, "kT = 5 eV": {"value": 1.8e-14, "with_the_methods'_highest_and_lowest_ionisation_energies": [1.8e-14, 1.9e-14]}, "kT = 10 eV": {"value": 9.5e-14, "with_the_methods'_highest_and_lowest_ionisation_energies": [9.4e-14, 9.7e-14]}}, "on_G₀W₀'s_levels": {"G₀W₀_levels_[binding_eV,kinetic_eV,electrons,make-up]": [[10.1, 24.5, 2, "53% C 2p, 23% H 1s"], [10.8, 23.7, 2, "68% C 2p, 28% Si 3p"], [11.3, 30.8, 2, "66% C 2p"], [11.9, 19.5, 2, "63% H 1s, 23% Si 3p"], [12.4, 15.0, 2, "60% H 1s, 37% Si 3p"], [14.0, 26.2, 2, "60% C 2p, 37% H 1s"], [14.1, 17.3, 2, "41% H 1s, 28% Si 3p"], [15.1, 21.0, 2, "52% C 2p, 31% H 1s"], [16.9, 20.5, 2, "35% H 1s, 35% C 2p"], [17.2, 10.8, 2, "41% Si 3s, 32% H 1s"], [21.3, 34.3, 2, "54% C 2s, 29% H 1s"], [23.0, 25.2, 2, "43% C 2s, 21% Si 3s"], [278.9, 435.5, 4, "99% C 1s", "DFT's"]], "BEB_cross_section_Å²": {"12 eV": 0.527, "15 eV": 2.4, "20 eV": 5.98, "30 eV": 10.7, "50 eV": 13.9, "70 eV": 14.1, "100 eV": 13.3, "200 eV": 9.98, "500 eV": 5.61, "1000 eV": 3.34}, "its_peak": {"eV": 64, "Å²": 14.2}, "BEB_rate_coefficient_for_Maxwellian_electrons_m³_per_s": {"kT = 2 eV": 3.6e-16, "kT = 3 eV": 3.1e-15, "kT = 5 eV": 2.1e-14, "kT = 10 eV": 1.1e-13}, "agreement": "Its first level, at 10.10 eV, is 3% above ωB97M-V's vertical ionisation energy. Its peak is 9% above that on Hartree–Fock's levels, and its rate at kT = 3 eV is 17% above theirs."}, "in_ωB97M-V": {"dipole_moment_D": 0.39, "mean_polarisability_Å³": 11.3}, "atoms_in_ωB97X-D3(BJ)_Å": "C 0.000 0.000 0.000; Si 1.345 -0.657 1.157; C 2.670 0.369 0.279; Si 1.243 1.335 -0.500; H -0.190 -0.695 -0.823; H -0.951 0.309 0.429; H 1.136 -0.207 2.556; H 1.548 -2.129 1.153; H 3.206 -0.224 -0.466; H 3.393 0.911 0.886; H 0.991 2.615 0.211; H 1.356 1.612 -1.956", "run_times": ["ωB97X-D3(BJ) relaxations of a neutral species, with its vibrations, and its single points in four functionals and with spin–orbit coupling, and its ions at that structure, its Hartree–Fock orbitals and its dipole in small fields, in PySCF (12 atoms): 495 s on 4 vCPUs (AMD EPYC).", "ωB97X-D3(BJ) single points of a neutral and its cation, with the neutral's Hartree–Fock orbitals and G0W0 levels, in PySCF (12 atoms): 33 s on 4 vCPUs (AMD EPYC)."]}